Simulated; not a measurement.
{"material": "amorphous SiO₂/largely crystalline HfO₂ with an oxide layer of 75% Ga and 25% Eu", "family": "dipole layers between amorphous silica and largely crystalline hafnia", "design": {"dopant": "Eu", "codopant": "Ga", "share": 75}, "added_cations_1e14_per_cm2": {"Eu": 1.81, "Ga": 5.44}, "method": "Learned potentials made this structure. NEP89 quenched the two films, and PET-MAD relaxed them, and then, with every mass set to 25 u, melted the middle of the stack at 5000 K, held it at 3200 K for 4.5 ps, cooled it to 1400 K in 9 ps and then to 100 K, and relaxed it. r²SCAN in VASP at 420 eV (PAW, Γ point, dipole correction) then relaxed it for up to 12 steps, towards 0.12 eV/Å. Atoms tagged 0 stayed where the potentials put them, and those tagged 2 moved as one body. A threshold shift is the vacuum step of a blank, which is the same stack with a layer of HfO₂, less this stack's. The learned potential is poor for open 4f shells, so it melted Y in place of Eu, and only the DFT relaxation tells the two apart. There Eu is trivalent, with its 4f electrons held in the core, so their levels are left out of the gap. Our DFT code has no PAW file of Eu, Gd or Yb with 4f in the core, so VASP calculated these cells. The undoped ones are our DFT code's.", "check_against_measurements": "This method missed its check: for six elements, differences between mean shifts were 0.32 V off, where 0.25 was allowed and predicting no change gives 0.44. That supports a large change's direction, and not its size. The other quantities are unchecked. No measured shift was compared for Eu. No measured shift was compared for Ga.", "limits": "There is no silicon channel, gate metal or fixed charge, and the layer was put at the interface by hand. The potentials have no explicit long-range electrostatics. PET-MAD's energies favour large dipoles more than r²SCAN's do, so it probably exaggerates differences between layers. The slab's free faces can set its gap. The melt's height is fixed by an assumed volume for each oxide, which the added thickness mostly repeats.", "note": "This is one small glass. Its step scatters from glass to glass by 0.6 to 1.2 V, depending on the layer, so only the mean of many is a prediction. A state's shares are of its weight inside VASP's PAW spheres, and another division would give other shares.", "zero_of_the_shifts": "The blank only adds HfO₂ to HfO₂, which should shift nothing, yet its vacuum step lies 0.26 ± 0.05 V from that of the stack with no layer, for an unknown cause. So the zero of these shifts is unsure by about that much, and those from the blank were mostly more negative than the measured ones. This layer's mean shift is negative from the blank and positive from the stack with no layer, so the calculation doesn't show which way it moves a threshold.", "threshold_shift_of_all_cells_V": {"mean": -0.096, "standard_error": 0.076, "cells": 128, "mean_from_the_stack_with_no_layer": 0.169}, "r2SCAN": {"vacuum_step_hafnia_less_silica_eV": -1.401, "slab_gap_eV": 3.862, "highest_filled_state_shares": {"Si": 0.0, "O": 0.87, "Hf": 0.01, "Ga": 0.03, "Eu": 0.09}, "lowest_empty_state_shares": {"Si": 0.02, "O": 0.32, "Hf": 0.29, "Ga": 0.3, "Eu": 0.07}, "threshold_shift_V": -0.004, "largest_force_left_eV_per_angstrom": 0.297, "dopants": {"Eu": {"effective_coordination_number": 4.49, "oxygen_bond_angstrom": 2.241, "share_of_its_oxygens_on_Si": 0.33, "share_of_its_oxygens_on_Hf": 0.56}, "Ga": {"effective_coordination_number": 3.71, "oxygen_bond_angstrom": 1.841, "share_of_its_oxygens_on_Si": 0.37, "share_of_its_oxygens_on_Hf": 0.53}}, "Si_O_Si_bridges": 43, "oxygens_on_one_Si": 9, "O_O_bonds": 0}, "structure_from_the_learned_potentials": {"cell_angstrom": [10.5, 10.5, 29.0], "elements": "Si O Si O O Si Si O Si O O O O Si O Si O O O O Si O Si O O Si Si Si O O O O Si O O Si O O O Si O O O Si O Si O O O O O O O Si Si O O O O O O O Si Si Si O Si O O Si O O O Hf O O O Hf Hf O Hf O O O O O O O O O O Hf O O O Hf O O O Hf O O O O O Hf O O O Hf O Hf O Hf Hf O Hf O O O O O Hf Hf O Hf Hf O O O Hf O Hf Hf O O Hf O O O Hf O Hf Hf O O O Ga O Ga O Ga O O Ga Eu O Ga O Ga Eu O O O", "tags": "00001100011011111111101000011110101011010100110101001100111000000000110012211121221212212221111111212211222122122122121112221111221221122122211111111111111111111111", "positions_angstrom": [[4.75, 7.036, 8.763], [2.42, 5.132, 6.017], [0.911, 1.338, 6.282], [9.968, 1.146, 5.513], [8.172, 0.314, 12.013], [8.072, 6.415, 9.074], [4.015, 5.354, 6.395], [6.361, 6.863, 8.973], [9.177, 10.267, 5.946], [9.456, 8.655, 11.21], [5.448, 0.685, 11.977], [8.077, 5.046, 8.116], [0.873, 3.483, 12.213], [4.087, 0.663, 11.097], [6.974, 2.578, 12.593], [8.887, 7.22, 11.731], [2.686, 4.314, 10.632], [8.066, 6.263, 10.711], [4.486, 0.804, 9.516], [1.644, 8.755, 10.018], [1.621, 4.758, 9.472], [4.184, 5.686, 8.004], [2.903, 8.274, 11.023], [8.884, 2.545, 8.228], [4.571, 6.675, 5.607], [6.017, 2.934, 6.37], [1.333, 4.062, 6.611], [6.92, 1.264, 11.63], [9.55, 7.196, 8.942], [2.846, 4.339, 16.014], [3.463, 9.721, 11.423], [9.097, 10.41, 7.586], [10.293, 4.548, 11.639], [2.568, 8.235, 5.626], [3.054, 1.854, 11.525], [8.727, 3.839, 7.254], [10.29, 6.216, 12.076], [6.943, 1.379, 9.977], [7.56, 3.459, 6.165], [8.01, 3.538, 13.413], [10.188, 4.301, 6.617], [1.177, 2.659, 15.012], [1.618, 2.688, 5.776], [0.97, 7.788, 8.979], [1.684, 6.349, 9.156], [9.588, 10.283, 11.388], [4.386, 8.223, 7.703], [8.894, 4.055, 12.168], [6.209, 0.022, 7.622], [9.788, 0.6, 9.983], [0.701, 8.116, 7.444], [10.209, 9.089, 5.425], [0.099, 4.529, 10.05], [2.483, 3.313, 11.928], [6.171, 10.5, 5.992], [0.667, 1.459, 7.882], [7.36, 4.719, 14.323], [3.053, 3.752, 13.394], [4.013, 7.426, 10.169], [5.818, 1.536, 5.53], [7.659, 10.104, 5.416], [1.819, 3.884, 8.132], [4.148, 8.184, 6.08], [5.887, 1.155, 8.731], [1.2, 8.951, 6.14], [4.926, 4.071, 5.977], [9.696, 1.158, 8.472], [5.078, 9.391, 5.49], [9.43, 7.485, 19.256], [1.981, 3.993, 14.65], [1.77, 10.483, 6.152], [5.759, 2.565, 7.94], [2.415, 7.53, 16.232], [4.311, 2.474, 23.16], [0.31, 9.478, 21.572], [6.593, 4.33, 20.014], [4.205, 3.958, 19.264], [3.828, 8.585, 15.432], [6.977, 7.724, 22.057], [10.439, 0.075, 15.241], [4.313, 5.973, 23.159], [3.168, 0.725, 23.582], [1.412, 7.807, 19.916], [5.61, 7.723, 23.529], [2.773, 9.742, 14.299], [0.313, 5.976, 21.571], [5.561, 9.477, 21.573], [6.68, 9.585, 17.904], [0.358, 4.224, 23.526], [8.087, 2.474, 21.768], [8.089, 5.975, 21.766], [0.018, 5.806, 19.547], [6.718, 7.785, 19.878], [0.272, 8.258, 14.309], [4.281, 0.78, 19.297], [5.298, 9.406, 19.453], [4.204, 7.663, 19.667], [8.033, 7.45, 13.035], [8.417, 4.225, 23.579], [2.654, 7.637, 18.211], [5.558, 2.476, 21.573], [3.169, 7.726, 23.581], [1.497, 0.662, 19.866], [8.535, 7.667, 16.113], [0.308, 2.474, 21.569], [9.562, 2.474, 23.156], [3.166, 4.225, 23.584], [5.838, 9.071, 15.209], [5.608, 4.224, 23.529], [9.565, 9.474, 23.16], [1.536, 9.51, 17.901], [9.562, 5.974, 23.157], [0.361, 0.726, 23.528], [5.481, 5.94, 19.341], [1.726, 4.225, 22.056], [2.839, 9.476, 21.769], [0.201, 9.534, 19.42], [5.561, 5.974, 21.572], [7.356, 1.091, 16.206], [1.834, 2.401, 17.94], [1.501, 4.145, 19.923], [8.419, 0.727, 23.584], [4.313, 9.475, 23.158], [6.976, 0.725, 22.058], [6.734, 0.622, 19.945], [8.044, 0.735, 18.194], [7.878, 7.867, 18.08], [7.099, 2.506, 18.305], [2.836, 2.476, 21.771], [2.84, 5.974, 21.769], [5.607, 2.537, 19.548], [5.609, 0.726, 23.531], [1.725, 0.724, 22.054], [2.884, 0.586, 17.9], [9.355, 9.543, 17.692], [8.088, 9.475, 21.775], [1.728, 7.725, 22.055], [4.212, 0.883, 16.446], [8.419, 7.722, 23.583], [0.36, 7.726, 23.528], [6.975, 4.225, 22.055], [9.564, 4.155, 19.152], [0.17, 2.438, 19.303], [2.608, 4.295, 18.136], [3.976, 5.963, 17.811], [1.098, 5.306, 14.333], [9.486, 0.773, 19.639], [5.85, 0.131, 16.129], [5.545, 3.992, 16.43], [4.452, 5.317, 16.03], [1.347, 5.906, 18.068], [1.063, 9.941, 13.83], [8.825, 2.712, 14.572], [2.354, 7.473, 12.3], [10.164, 1.872, 15.565], [7.492, 3.414, 16.373], [4.04, 9.127, 17.602], [1.07, 6.85, 13.447], [9.614, 2.056, 17.347], [9.843, 8.931, 15.863], [6.948, 6.975, 14.711], [0.353, 0.1, 12.322], [4.72, 6.722, 14.927], [6.737, 6.275, 17.746]]}, "structure_after_r2SCAN": {"cell_angstrom": [10.5, 10.5, 29.0], "elements": "Si O Si O O Si Si O Si O O O O Si O Si O O O O Si O Si O O Si Si Si O O O O Si O O Si O O O Si O O O Si O Si O O O O O O O Si Si O O O O O O O Si Si Si O Si O O Si O O O Hf O O O Hf Hf O Hf O O O O O O O O O O Hf O O O Hf O O O Hf O O O O O Hf O O O Hf O Hf O Hf Hf O Hf O O O O O Hf Hf O Hf Hf O O O Hf O Hf Hf O O Hf O O O Hf O Hf Hf O O O Ga O Ga O Ga O O Ga Eu O Ga O Ga Eu O O O", "tags": "00001100011011111111101000011110101011010100110101001100111000000000110012211121221212212221111111212211222122122122121112221111221221122122211111111111111111111111", "positions_angstrom": [[4.75, 7.036, 8.763], [2.42, 5.132, 6.017], [0.911, 1.338, 6.282], [9.968, 1.146, 5.513], [8.19, 0.274, 11.986], [8.073, 6.411, 9.054], [4.015, 5.354, 6.395], [6.361, 6.863, 8.973], [9.177, 10.267, 5.946], [9.557, 8.68, 11.036], [5.47, 0.657, 11.952], [8.077, 5.046, 8.116], [0.858, 3.396, 12.08], [4.106, 0.621, 11.074], [6.993, 2.562, 12.537], [9.019, 7.252, 11.615], [2.685, 4.323, 10.584], [8.111, 6.265, 10.689], [4.5, 0.748, 9.496], [1.668, 8.713, 10.047], [1.596, 4.765, 9.45], [4.184, 5.686, 8.004], [2.928, 8.247, 11.053], [8.884, 2.545, 8.228], [4.571, 6.675, 5.607], [6.017, 2.934, 6.37], [1.333, 4.062, 6.611], [6.943, 1.237, 11.602], [9.552, 7.193, 8.909], [2.816, 4.082, 15.796], [3.489, 9.692, 11.452], [9.097, 10.41, 7.586], [10.291, 4.533, 11.602], [2.568, 8.235, 5.626], [3.066, 1.815, 11.424], [8.727, 3.839, 7.254], [10.376, 6.218, 11.974], [6.956, 1.37, 9.958], [7.56, 3.459, 6.165], [7.933, 3.576, 13.394], [10.188, 4.301, 6.617], [1.029, 2.488, 14.79], [1.618, 2.688, 5.776], [0.97, 7.788, 8.979], [1.68, 6.349, 9.138], [9.615, 10.288, 11.341], [4.386, 8.223, 7.703], [8.921, 4.068, 12.211], [6.209, 0.022, 7.622], [9.792, 0.657, 9.981], [0.701, 8.116, 7.444], [10.209, 9.089, 5.425], [0.068, 4.524, 10.001], [2.468, 3.255, 11.811], [6.171, 10.5, 5.992], [0.667, 1.459, 7.882], [7.252, 4.805, 14.165], [3.018, 3.665, 13.284], [4.027, 7.404, 10.181], [5.818, 1.536, 5.53], [7.659, 10.104, 5.416], [1.819, 3.884, 8.132], [4.148, 8.184, 6.08], [5.887, 1.155, 8.731], [1.2, 8.951, 6.14], [4.926, 4.071, 5.977], [9.696, 1.158, 8.472], [5.078, 9.391, 5.49], [9.418, 7.172, 19.005], [1.872, 3.807, 14.482], [1.77, 10.483, 6.152], [5.759, 2.565, 7.94], [2.345, 7.22, 15.874], [4.255, 2.122, 22.804], [0.255, 9.126, 21.216], [6.569, 3.944, 19.624], [4.159, 3.625, 19.0], [3.759, 8.357, 15.16], [6.921, 7.372, 21.701], [10.275, -0.032, 15.062], [4.258, 5.621, 22.803], [3.112, 0.373, 23.226], [1.394, 7.458, 19.576], [5.554, 7.371, 23.173], [2.686, 9.813, 14.434], [0.257, 5.624, 21.215], [5.506, 9.125, 21.217], [6.684, 9.191, 17.702], [0.302, 3.872, 23.17], [8.031, 2.122, 21.412], [8.034, 5.623, 21.41], [0.017, 5.5, 19.201], [6.664, 7.388, 19.574], [0.254, 8.193, 14.177], [4.19, 0.397, 19.044], [5.25, 9.089, 19.129], [4.167, 7.376, 19.299], [8.205, 7.618, 12.907], [8.362, 3.872, 23.223], [2.613, 7.318, 17.858], [5.503, 2.124, 21.217], [3.113, 7.373, 23.225], [1.449, 0.363, 19.532], [8.425, 7.441, 15.866], [0.252, 2.121, 21.213], [9.507, 2.121, 22.8], [3.111, 3.873, 23.228], [5.671, 8.989, 14.807], [5.553, 3.871, 23.173], [9.51, 9.121, 22.804], [1.547, 9.201, 17.621], [9.506, 5.621, 22.8], [0.305, 0.373, 23.172], [5.451, 5.596, 19.048], [1.67, 3.873, 21.7], [2.783, 9.123, 21.413], [0.183, 9.223, 19.104], [5.506, 5.622, 21.216], [7.596, 0.436, 15.859], [1.825, 2.087, 17.645], [1.416, 3.817, 19.592], [8.364, 0.374, 23.228], [4.257, 9.123, 22.802], [6.92, 0.372, 21.702], [6.677, 0.328, 19.615], [8.011, 0.412, 17.865], [7.872, 7.555, 17.848], [6.918, 2.081, 17.821], [2.78, 2.123, 21.415], [2.784, 5.621, 21.413], [5.525, 2.151, 19.178], [5.553, 0.374, 23.175], [1.67, 0.372, 21.698], [2.874, 0.293, 17.566], [9.338, 9.206, 17.462], [8.032, 9.123, 21.419], [1.672, 7.372, 21.699], [4.354, 0.824, 16.354], [8.363, 7.37, 23.227], [0.304, 7.374, 23.171], [6.919, 3.872, 21.699], [9.509, 3.912, 18.69], [0.138, 2.1, 18.976], [2.599, 3.974, 17.853], [3.984, 5.657, 17.53], [0.981, 5.129, 14.208], [9.451, 0.44, 19.342], [5.859, 0.068, 15.694], [5.568, 3.733, 16.185], [4.463, 5.036, 15.718], [1.366, 5.591, 17.756], [1.029, 9.914, 13.774], [8.665, 2.83, 14.656], [2.453, 7.479, 12.394], [9.969, 1.741, 15.362], [7.618, 3.789, 16.601], [3.997, 8.844, 17.202], [1.132, 6.756, 13.486], [9.577, 1.772, 17.184], [9.655, 8.805, 15.596], [6.842, 6.989, 14.361], [0.39, 0.102, 12.252], [4.64, 6.5, 14.672], [6.848, 5.854, 17.519]]}, "run_times": ["melt and quench of 2 cells with the learned potential PET-MAD, 64 runs (164 atoms): 3,142 to 5,667 s each on 4 vCPUs (AMD EPYC).", "r²SCAN relaxation in VASP, 128 runs (164 atoms): 1,102 to 7,473 s each on 16 vCPUs (AMD EPYC, Intel Xeon).", "HSE06 single point in VASP, 4 runs (164 atoms): 1,458 to 1,995 s each on 16 vCPUs (AMD EPYC, Intel Xeon)."]}